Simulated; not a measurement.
{"formula": "Ba6W2ON6", "space_group": "R-3", "property": "refractive index and optical absorption", "method": {"name": "r²SCAN by independent particles, moved to HSE06's gap, without excitons, local fields, phonons or spin–orbit coupling", "program": "dft", "known_error": "In our tests on 54 crystals with direct gaps over 1.2 eV, it missed the refractive index measured below the gap by 3% on average, while Abbe numbers were about a quarter too high, and absorption near the edge was often only half the measured."}, "notes": ["If p, d or f levels of W form a band edge, spin–orbit coupling mixes them, which can brighten a weak or forbidden transition, though not one that parity forbids, and can shrink the spread between polarisations.", "The onsets share the error of HSE06's gap. In our tests on 150 semiconductors to which it gave 1 to 4 eV, HSE06 missed the measured gap by 0.3 eV on average, and was up to about 1 eV too narrow in ionic ones.", "Coordinates of k are in the reciprocal axes of the conventional cell."], "caution": "Some of these results are doubtful; see the notes after them.", "structure": {"cell": {"a": 8.127, "c": 17.644}, "sites": [["Ba", "18f", 0.0237, 0.4331, 0.7499], ["W", "6c", 0, 0, 0.2527], ["O", "3a", 0, 0, 0], ["N", "18f", 0.0171, 0.2344, 0.2413]], "relaxed_in": "r²SCAN", "starting_structure": "a calculated one from the Open Quantum Materials Database"}, "values": {"refractive_index_at_long_wavelengths": 2.42, "electronic_permittivity": 5.84, "refractive_index_at_589_nm": 2.28, "refractive_index_at_589_nm_by_polarisation": {"across c": 2.48, "along c": 2.08}, "birefringence_at_long_wavelengths": 0.235, "birefringence_at_589_nm": 0.395, "abbe_number": null, "onset_of_direct_absorption_at_1_per_μm_eV": 1.78, "onset_above_band_gap_eV": 0.22, "onset_of_direct_absorption_at_10_per_μm_eV": 1.89, "direct_absorption_at_589_nm_per_μm": 8.7, "efficiency_of_an_ideal_solar_cell_0.5_μm_thick_by_direct_absorption_percent": 19.4}, "ground_state": {"method": "r²SCAN", "program": "dft", "energy_above_hull_meV_per_atom": 80, "magnetic_order": "none"}, "notes_on_the_results": {"notes": ["Every transition is moved up by 0.52 eV, which makes the least direct gap 1.78 eV, as in HSE06. The band gap in HSE06 is 1.56 eV, and without phonons nothing is absorbed between the two.", "The transition across r²SCAN's least direct gap, at the zone-boundary point k = (0, 0.5, 1), is weak: its Kane energy 2|p|²/m is 0.21 eV, as a mean over polarisations (0.00 across c and 0.62 along c). The first transition at that point whose mean Kane energy is 1 eV or more lies 1.49 eV higher.", "Some polarisation reaches 1 per μm at 1.78 eV, but from 2.26 to 2.51 eV none does, and only at 2.71 eV do they all. By axis, it is first reached at 2.71 eV across c and 1.78 eV along c. In between, the strongest absorption falls back to 0.08 per μm, at 2.49 eV.", "Up to 9 eV, the mean ε₂, smoothed by 0.1 eV, has 5 peaks, of which the lowest in energy and the most prominent are 2.6 at 2.0 eV, 4.4 at 3.0 eV, 6.1 at 5.7 eV and 5.5 at 6.7 eV.", "Light of 589 nm lies above the direct gap, so the index there is the real part of a complex one, which we haven't tested and which can change fast with the wavelength. The mean index rises by 0.0469 from 656 to 486 nm, for an Abbe number of 27.0, which doesn't count, since the crystal absorbs at or near those wavelengths.", "Sunlight (AM1.5G) offers 27.0 mA/cm² above the band gap of 1.56 eV, of which a film 500 nm thick on a mirror, with no reflection at its front, absorbs 16.9 by direct transitions. With only the radiative loss of a perfect absorber with that gap, a film's efficiency would be 19.4%.", "A weaker band lies below the main absorption, and the onset at 1 per μm may be either's.", "The remaining notes are on the crystal's structure and ground state.", "At its size, the gap in r²SCAN is typically 20 to 40% too narrow, by our tests, and can be under half the real one."]}, "run_times": {"this_property": ["HSE06 single point with band energies (15 atoms, 50 k-points, bands at 3 k-points): 34 s on 16 vCPUs (AMD EPYC).", "r²SCAN single point with independent-particle optics (15 atoms, 4×4×4 k-mesh, 165 bands, k·p interpolation between the k-points): 93 s on 4 vCPUs (Intel Xeon).", "r²SCAN single point with independent-particle optics (15 atoms, 4×4×4 k-mesh, 1 k-point for the optics, 62 empty bands): 36 s on 4 vCPUs (Intel Xeon).", "Together these used 18 vCPU-minutes."]}}